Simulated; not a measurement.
{"formula": "Ca2Pt2AsP", "space_group": "Pmc2_1", "property": "plasma frequency and Fermi velocity", "method": {"name": "r²SCAN", "program": "The DFT code and BoltzTraP2 26.3.1", "known_error": "In our tests on 28 metals, its plasma frequencies missed the measured ones by 13% in the median and were mostly too high, most of all in the magnets Fe and FeSn, at 1.7 and 2.6 times the measured."}, "notes": ["BoltzTraP2 interpolated the bands from 380 irreducible k-points. The sums over the Fermi surface are at 300 K, without spin–orbit coupling. The plasma frequency is Drude's, unscreened. All electrons are taken to have one mean free path λ, which isn't calculated. Correlations that make electrons heavier are left out."], "caution": "Some of these results are doubtful; see the notes after them.", "structure": {"cell": {"a": 4.374, "b": 8.434, "c": 6.683}, "sites": [["Ca", "2a", 0, 0.0909, 0], ["Ca", "2a", 0, 0.376, 0.4383], ["Pt", "2b", 0.5, 0.1651, 0.6941], ["Pt", "2b", 0.5, 0.3391, 0.0599], ["As", "2b", 0.5, 0.1189, 0.3199], ["P", "2b", 0.5, 0.4309, 0.7398]], "relaxed_in": "r²SCAN", "starting_structure": "a calculated one, made by putting other elements into a structure from the Materials Project or the Crystallography Open Database and relaxing it with the learned potential PET-OMat"}, "values": {"plasma_frequency_eV": 0.71, "rms_fermi_velocity_1e5_m_per_s": 2.3, "resistivity_times_mean_free_path_1e-16_ohm_m2": 233, "lowest_plasma_frequency_eV": 0.69, "highest_plasma_frequency_eV": 0.74, "resistivity_times_mean_free_path_along_best_axis_1e-16_ohm_m2": 216, "resistivity_times_mean_free_path_along_worst_axis_1e-16_ohm_m2": 246}, "ground_state": {"method": "r²SCAN", "program": "dft", "energy_above_hull_meV_per_atom": 0, "magnetic_order": "none"}, "notes_on_the_results": {"notes": ["The plasma frequency is 0.74 eV along c, 0.71 along b and 0.69 along a, with a root mean square of 0.71. On their own k-mesh, these sums have 0.076 states per eV and atom at the Fermi level.", "The resistivity times λ is 216 × 10⁻¹⁶ Ω m² along b, 238 along a and 246 along c, with a harmonic mean of 233.", "In this method it has few carriers, whose number rests on a slight overlap of the bands, so these figures are only rough.", "The remaining notes are on the crystal's structure and ground state.", "The ground state's bands, in r²SCAN, touch or overlap only slightly, and that functional can close a real gap."]}, "run_times": {"this_property": ["r²SCAN single point with band energies, 5 runs (12 atoms, 200 k-points): from 15 s (bands at 60 k-points) to 43 s (bands at 320 k-points) on 16 vCPUs (AMD EPYC), summing to 2.5 min.", "BoltzTraP2, band interpolation and Boltzmann transport, 3 runs (12 atoms, 4 bands): from 2 s (60 irreducible k-points) to 3 s (380 irreducible k-points) on 4 vCPUs (Intel Xeon), summing to 7 s.", "Together these used 41 vCPU-minutes."]}}